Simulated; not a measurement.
{"film": "amorphous Y₂Si₂O₇", "guest": "Ag", "charge": "+1", "method": "Plane-wave PAW DFT in our DFT code, at Γ, in fixed periodic cells with one added atom of the guest. Many starts were proposed by a learned potential, and r²SCAN found every structure here, with a cutoff of 330 eV, coarse grids and a held total spin. Energies are single points at those structures, with a free spin and the program's search for lower electronic states, in r²SCAN, r²SCAN+rVV10 and PBEsol at 570 eV, and in HSE06 and DD-PBE0 at 510 eV. (The cutoffs are smooth, and the program's warnings quote their upper ends, 10% higher.) Another method may prefer another site, spin or path than r²SCAN's. DD-PBE0 is PBE0 with 1/ε∞ of exact exchange, here 0.32. A full shell with a wide gap was tested for a magnetic state only in r²SCAN. There is no spin–orbit coupling, and no thermal or zero-point term. A cell's highest filled and lowest empty Kohn–Sham levels are given where they lie at the guest, shifted for its images, which can put them outside the gap.", "cells": "The film is modelled by 5 periodic cells, with no surface, which were chosen from 8 for a low energy and a wide gap. They were quenched from the melt, with springs to keep hot anions from pairing: 5 by the learned potential NEP89, under 1 GPa, at a median of about 9 K/ps. The learned potential PET-MAD-S 1.6 then annealed each briefly and kept whichever of 210 or more local disturbances lowered it, and r²SCAN+rVV10 relaxed it to zero stress. This record uses 2 of them.", "check_against_measurements": "This film and charge haven't been checked. In the method's main check, which it missed, singly charged ions' barriers in SiO₂ and As₂Se₃ were about a quarter too low. Six looser comparisons were from 56% too low to 31% too high, and four disputed or doubtful measurements were missed by factors of 2 to 9.", "known_errors": "Cells' barriers scatter by a median 21% of their mean. A missed chain leaves a barrier too high, and a missed site too low. Searched twice as hard from another seed, 11 barriers under 2.8 eV moved by a mean of 7% (37% at worst). Higher ones are usually too high: 11 moved by a mean of 12% (39% at worst), mostly downwards. The RPA, at r²SCAN's structures, differed from 113 full shells' barriers by a mean of 4%, and VASP's r²SCAN from 14 barriers by 1%. In cells four times as large, 9 barriers at charge +1 moved by a mean of 1.4%, and 3 other saddles weren't found again. Real films have rarer and deeper traps, and other defects, than a few small cells do.", "film_alone": {"atoms_in_a_cell": {"O": 70, "Si": 20, "Y": 20}, "density_g_per_cm3": 4.04, "r²SCAN_permittivity_at_Γ_as_a_median_of_three_cells": {"static": 10.99, "optical": 3.09}, "gap_at_Γ_eV": {"r²SCAN": 4.9, "r²SCAN+rVV10": 4.79, "PBEsol": 4.26, "HSE06": 6.02, "DD-PBE0": 7.46}}, "definitions": "A cell's barrier is the highest top on the lowest chain of hops found that takes the guest from its lowest site to a site at least 10 Å away, and counts from the lowest site. The search, in r²SCAN, pulled the guest from the low sites in many directions, ran elastic bands between some of them, converged the saddles that mattered, and relaxed to both sides of each. The other methods were run only at the first site and r²SCAN's one or two highest tops, so they can miss their own highest. It's that atom's own barrier, with no field and no other defect. The charge is the whole cell's, and the barrier has no correction for its images. The film's strain energy is that of its atoms as they stand, with the guest taken away, over the untouched film. Its lasting change compares the last site with the first, each emptied and relaxed. Two of the film's atoms count as bonded up to 0.33 Å over their covalent radii's sum, unless both are Si, Ge, B or P and they share two or more N, O or C neighbours. A bond is listed as broken or made only if their distance also changes by over 0.5 Å, and a metal's contacts with metals, Si or Ge aren't listed.", "this_charge's_mean_energy_over_the_stablest_at_mid-gap_eV": {"r²SCAN": 0.0, "HSE06": 0.0}, "mean_barrier_eV": {"r²SCAN": 2.24, "r²SCAN+rVV10": 2.23, "PBEsol": 1.86, "HSE06": 2.26, "DD-PBE0": 2.3}, "methods_spread_percent_of_r²SCAN's": 20, "methods_agree_on_the_cells'_order": true, "rates": {"about": "log₁₀ of the rate a second of such a move, from each method's mean barrier, with an assumed prefactor of 10¹³ a second, no field, and the film and the charge unchanged. An error of 0.2 eV is 1.5 powers of ten at 400 °C.", "100 °C": {"r²SCAN": -17.3, "r²SCAN+rVV10": -17.1, "PBEsol": -12.1, "HSE06": -17.5, "DD-PBE0": -18.1, "r²SCAN's_slowest_and_fastest_cells": [-22.3, -12.3]}, "400 °C": {"r²SCAN": -3.8, "r²SCAN+rVV10": -3.7, "PBEsol": -0.9, "HSE06": -3.9, "DD-PBE0": -4.2, "r²SCAN's_slowest_and_fastest_cells": [-6.6, -1.0]}}, "by_cell": {"cell 1": {"search": "18 paths that a learned potential proposed, 360 pulls (16 of them drawing together atoms of the film that had lost a bond) and 15 bands met 96 sites and 56 converged saddles, in 12,810 force calls, of which the last 3,666 gained little or nothing.", "barrier_eV": {"r²SCAN": 2.61, "r²SCAN+rVV10": 2.6, "PBEsol": 2.23, "HSE06": 2.6, "DD-PBE0": 2.63, "RPA on r²SCAN's orbitals, at Γ only, with a screening cutoff of 400 eV": 2.62}, "r²SCAN": {"lowest_site": {"film's_bonds_changed": {"broken": {"Y–O": 8, "Si–O": 1}, "made": {"Y–O": 5, "Si–O": 1}}, "neighbours_Å": "O 2.21, O 2.30, O 2.32, O 2.58", "guest's_Bader_charge_e": 0.59, "cell's_moment_μB": 0, "highest_filled_level": {"over_the_film's_valence_edge_eV": 0.94, "share_on_the_guest": 0.44}, "film's_strain_energy_eV": 0.93, "atoms_within_3.6_Å_of_the_guest_xyz": "O -0.43 -0.97 1.93; O 2.21 0.47 -0.44; O -0.04 0.61 -2.24; O 1.49 -2.02 -0.59; O 0.24 2.71 0.17; O -2.36 1.74 0.44; Si -1.33 2.85 -0.13; Y -2.22 0.43 2.23; Y -1.18 -2.87 0.89; Y 2.41 -0.46 -2.41; Y 3.25 -1.24 0.55; Si -0.80 1.88 -2.87; Si 0.85 -3.00 -1.68; Y 2.39 2.54 -0.68; O -3.05 -1.43 1.22; O -0.49 1.44 3.26; O 2.81 0.25 2.22"}, "highest_top": {"distance_from_the_lowest_site_Å": 2.9, "film's_bonds_changed_since_then": {"broken": {"Y–O": 5, "Si–O": 1}, "made": {"Y–O": 6, "Si–O": 1}}, "neighbours_Å": "O 2.00, O 2.23, O 2.47, O 2.57, O 2.67, Y 2.79", "guest's_Bader_charge_e": 0.58, "cell's_moment_μB": 0, "highest_filled_level": {"over_the_film's_valence_edge_eV": 0.66, "share_on_the_guest": 0.41}, "film's_strain_energy_eV": 2.44, "atoms_within_3.6_Å_of_the_guest_xyz": "O 1.43 -0.56 1.29; O -2.07 0.79 -0.27; O -1.74 -1.74 -0.19; O 0.50 2.41 0.74; O 0.50 -0.61 -2.55; Y -1.08 1.11 -2.32; Si -2.81 -0.55 0.28; Y 2.66 1.15 1.26; Y 1.82 -2.54 1.10; O 2.57 1.41 -1.68; Y -1.83 2.86 0.80"}, "hops": [{"top_eV": 1.76, "neighbours_at_the_top_Å": "O 2.16, O 2.23, O 2.38, Y 3.20", "next_site_eV": 1.4, "neighbours_there_Å": "O 2.32, O 2.35, O 2.46, O 2.49, O 2.67", "guest_moves_Å": 0.3, "film's_largest_move_Å": 1.3, "lesser_sites_passed": 1}, {"top_eV": 2.61, "neighbours_at_the_top_Å": "O 2.00, O 2.23, O 2.47, O 2.57, O 2.67, Y 2.79", "next_site_eV": 0.2, "neighbours_there_Å": "O 2.25, O 2.32", "guest_moves_Å": 3.5, "film's_largest_move_Å": 2.8, "lesser_sites_passed": 3}, {"top_eV": 2.31, "neighbours_at_the_top_Å": "O 2.26, O 2.29, O 2.71", "next_site_eV": 0.3, "neighbours_there_Å": "O 2.27, O 2.30, O 2.35", "guest_moves_Å": 0.7, "film's_largest_move_Å": 1.5, "lesser_sites_passed": 1}, {"top_eV": 2.45, "neighbours_at_the_top_Å": "O 2.12, O 2.16, O 2.37, O 2.56", "next_site_eV": 1.65, "neighbours_there_Å": "O 2.25, O 2.28, O 2.30, O 2.44, O 2.63, Si 2.67, Y 2.82", "guest_moves_Å": 4.1, "film's_largest_move_Å": 0.6}, {"top_eV": 2.48, "neighbours_at_the_top_Å": "O 2.03, O 2.23, O 2.23", "next_site_eV": 0.26, "neighbours_there_Å": "O 2.29, O 2.45, O 2.56", "guest_moves_Å": 3.8, "film's_largest_move_Å": 2.2, "lesser_sites_passed": 3}, {"top_eV": 2.46, "neighbours_at_the_top_Å": "O 2.11, O 2.28, O 2.43, O 2.57, O 2.64, Y 2.81", "next_site_eV": 2.34, "neighbours_there_Å": "O 2.25, O 2.30, O 2.39, O 2.49, O 2.58, Y 2.88", "guest_moves_Å": 2.9, "film's_largest_move_Å": 0.5}], "film's_bonds_changed_at_the_end": {"broken": {"Y–O": 26, "Si–O": 3}, "made": {"Y–O": 26, "Si–O": 3}}, "lasting_change_in_the_film_eV": -0.33}}, "cell 2": {"search": "4 paths that a learned potential proposed, 462 pulls (7 of them drawing together atoms of the film that had lost a bond) and 24 bands met 97 sites and 33 converged saddles, in 13,186 force calls, of which the last 3,891 gained little or nothing. It had gone on from a lower site that was found after it first ended.", "barrier_eV": {"r²SCAN": 1.88, "r²SCAN+rVV10": 1.85, "PBEsol": 1.5, "HSE06": 1.93, "DD-PBE0": 1.97}, "r²SCAN": {"lowest_site": {"film's_bonds_changed": {"broken": {"Y–O": 12, "Si–O": 2}, "made": {"Y–O": 12, "Si–O": 2}}, "neighbours_Å": "O 2.33, O 2.43, O 2.47, O 2.50", "guest's_Bader_charge_e": 0.68, "cell's_moment_μB": 0, "highest_filled_level": {"over_the_film's_valence_edge_eV": 0.11, "share_on_the_guest": 0.56}, "film's_strain_energy_eV": 0.03, "atoms_within_3.6_Å_of_the_guest_xyz": "O -1.46 -1.68 0.68; O 1.46 1.52 1.21; O -1.26 1.85 -1.03; O 1.27 -1.46 1.58; O 0.49 -1.78 -2.11; O 1.47 2.00 -1.38; Si -2.67 -1.22 -0.26; O -2.06 -1.04 -1.85; Si 2.39 2.03 0.02; Si -0.01 2.74 -1.62; O -1.78 1.65 2.12; Y 0.21 1.59 2.99; O -3.40 0.20 0.00; O 2.84 -1.06 -1.55; Si -1.00 -1.99 -2.77"}, "highest_top": {"distance_from_the_lowest_site_Å": 9.0, "film's_bonds_changed_since_then": {"broken": {"Y–O": 8}, "made": {"Y–O": 9, "Si–O": 1}}, "neighbours_Å": "O 2.09, O 2.20, O 2.38, O 2.63, Y 2.87", "guest's_Bader_charge_e": 0.6, "cell's_moment_μB": 0, "highest_filled_level": {"over_the_film's_valence_edge_eV": -0.35, "share_on_the_guest": 0.46}, "film's_strain_energy_eV": 1.11, "atoms_within_3.6_Å_of_the_guest_xyz": "O 0.95 0.83 -1.67; O -1.27 -1.75 0.40; O -1.83 0.94 1.19; O 1.50 -0.08 2.15; O 1.25 -2.46 -0.08; Si -0.32 -2.74 -0.45; Y -0.62 0.04 2.81; O 1.15 2.66 0.42; Si 1.72 2.15 -1.06; O -1.63 2.33 -1.04; Si -2.68 1.63 -0.02; Y 1.06 -1.00 -2.91; O -0.47 -2.54 -2.04"}, "hops": [{"top_eV": 1.2, "neighbours_at_the_top_Å": "O 2.13, O 2.35, O 2.41, Si 2.53, O 2.68", "next_site_eV": 1.01, "neighbours_there_Å": "O 2.21, O 2.24, O 2.42, O 2.58, Y 3.14", "guest_moves_Å": 5.0, "film's_largest_move_Å": 0.5, "lesser_sites_passed": 2}, {"top_eV": 1.67, "neighbours_at_the_top_Å": "O 2.23, O 2.27, O 2.27, O 2.33, Y 2.82", "next_site_eV": 0.65, "neighbours_there_Å": "O 2.36, O 2.42, O 2.46, O 2.50, O 2.53", "guest_moves_Å": 2.7, "film's_largest_move_Å": 0.6}, {"top_eV": 1.88, "neighbours_at_the_top_Å": "O 2.09, O 2.20, O 2.38, O 2.63, Y 2.87", "next_site_eV": 1.44, "neighbours_there_Å": "O 2.29, O 2.35, O 2.39, O 2.52, O 2.65, O 2.68, Si 2.68, O 2.69", "guest_moves_Å": 4.6, "film's_largest_move_Å": 1.4}], "film's_bonds_changed_at_the_end": {"broken": {"Y–O": 7}, "made": {"Y–O": 11, "Si–O": 1}}, "lasting_change_in_the_film_eV": 0.43}}}, "doubts": ["Some of these results are doubtful; see the notes after them."], "notes_on_the_results": {"doubts": ["In cell 1 the guest leaves the film damaged, so a lower way probably exists, which may be a collective one."]}, "run_times": ["further relaxations at one charge, in r²SCAN at the searches' cutoff, in our DFT code, 2 runs (111 atoms): 57 to 59 s each on one H100.", "a stretch of the search for hops, in r²SCAN at the searches' cutoff, in our DFT code, 5 runs (111 atoms): 326 to 904 s each on one H100.", "searches for saddles and their ends with a learned potential, and not DFT, 4 runs (111 atoms): 298 to 342 s each on one shared H100.", "saddles from proposed paths, in r²SCAN at the searches' cutoff, in our DFT code, 2 runs (111 atoms): 85 to 180 s each on one H100.", "bands that could complete a lower chain, in r²SCAN at the searches' cutoff, in our DFT code, 3 runs (111 atoms): 23 to 28 s each on one H100.", "single points in r²SCAN, with the search for lower states, in our DFT code, 8 runs (110 to 111 atoms): 146 to 715 s each on 8 vCPUs (AMD EPYC 9755).", "single points in r²SCAN, then r²SCAN+rVV10, then PBEsol, with the search for lower states, in our DFT code, 5 runs (111 atoms): 152 to 172 s each on 8 vCPUs (AMD EPYC 9755).", "single points in HSE06, then DD-PBE0, with the search for lower states, in our DFT code, 5 runs (111 atoms): 17 to 31 s each on one H100.", "relaxations of the film with the guest taken out, in r²SCAN at the searches' cutoff, in our DFT code, 3 runs (110 atoms): 200 to 275 s each on 4 vCPUs (AMD EPYC 9755).", "single point with r²SCAN, then the RPA, in our DFT code, 3 runs (111 atoms): 43 to 63 s each on one H100."]}